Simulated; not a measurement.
{"material": "amorphous SiO₂/largely crystalline HfO₂ with an oxide layer of Be, at 10.9×10¹⁴ cations/cm²", "family": "thinner and thicker dipole layers between amorphous silica and largely crystalline hafnia", "design": {"dopant": "Be", "codopant": null, "share": 50, "cations": 12}, "added_cations_1e14_per_cm2": {"Be": 10.88}, "method": "Learned potentials made this structure. NEP89 quenched the two films, and PET-MAD relaxed them, and then, with every mass set to 25 u, melted the middle of the stack at 5000 K, held it at 3200 K for 4.5 ps, cooled it to 1400 K in 9 ps and then to 100 K, and relaxed it. r²SCAN at 500 eV (PAW, Γ point, dipole correction) then relaxed it for up to 12 steps, towards 0.12 eV/Å. Atoms tagged 0 stayed where the potentials put them, and those tagged 2 moved as one body. The undoped stacks' and crystalline oxides' values were calculated beforehand in the DFT code, with the same PAW files. A threshold shift is the vacuum step of a blank, which is the same stack with a layer of HfO₂, less this stack's. The blank's layer has as many cations as this one. What HSE06 adds to the blank is taken from a blank with eight. No cell was tested for whether bonds still join the silica to the hafnia.", "check_against_measurements": "At this dose the method failed its check. With La, Al and Y, mean shifts from the blank were 0.37 V off, where predicting no shift gives 0.29, though the three came out in the measured order. From the stack with no layer, which wasn't the check's zero, they were 0.20 V off. The measured values were interpolated or scaled from other doses, and the other elements and quantities are unchecked at this one. No measured shift was compared for Be.", "limits": "There is no silicon channel, gate metal or fixed charge, and the layer was put at the interface by hand. The potentials have no explicit long-range electrostatics. PET-MAD's energies favour large dipoles more than r²SCAN's do, so it probably exaggerates differences between layers. The slab's free faces can set its gap. The melt's height is fixed by an assumed volume for each oxide, which the added thickness mostly repeats.", "note": "This is one small glass. Its step scatters from glass to glass by 0.6 to 1.2 V, depending on the layer, so only the mean of many is a prediction. A state's shares are as the DFT code divides it among the atoms, and another division would give other shares.", "zero_of_the_shifts": "The blank only adds HfO₂ to HfO₂, which should shift nothing, yet its vacuum step lies 0.41 ± 0.05 V from that of the stack with no layer, for an unknown cause. So the zero of these shifts is unsure by about that much, and those from the blank were mostly more negative than the measured ones. This layer's mean shift is negative from the blank and positive from the stack with no layer, so the calculation doesn't show which way it moves a threshold.", "threshold_shift_of_all_cells_V": {"mean": -0.054, "standard_error": 0.084, "cells": 128, "mean_from_the_stack_with_no_layer": 0.356}, "r2SCAN": {"vacuum_step_hafnia_less_silica_eV": -4.052, "slab_gap_eV": 2.264, "highest_filled_state_shares": {"Si": 0.03, "O": 0.95, "Hf": 0.0, "Be": 0.02}, "lowest_empty_state_shares": {"Si": 0.0, "O": 0.4, "Hf": 0.6, "Be": 0.0}, "threshold_shift_V": 1.469, "largest_force_left_eV_per_angstrom": 0.053, "dopants": {"Be": {"effective_coordination_number": 3.23, "oxygen_bond_angstrom": 1.586, "share_of_its_oxygens_on_Si": 0.68, "share_of_its_oxygens_on_Hf": 0.39}}, "Si_O_Si_bridges": 37, "oxygens_on_one_Si": 22, "O_O_bonds": 0}, "structure_from_the_learned_potentials": {"cell_angstrom": [10.5, 10.5, 28.0], "elements": "Si O O O O O Si O O O O O Si Si O Si O O O Si O O O Si O Si Si Si O O Si Si O Si Si Si O O O Si Si O Si O O Si O O O O O Si O Si O O O O Si O Si O Si O O O O O O O O O O O O O O O Hf Hf O O O O O Hf Hf Hf Hf O O O O O O O Hf O Hf Hf O Hf O Hf Hf O O O O O Hf O O O O O O Hf O O O Hf O O Hf Hf O Hf O O Hf O Hf Hf O Hf O O O O O O Hf Hf Be O Be Be Be O O Be Be O Be O O O O Be Be Be O O O Be O Be", "tags": "110111110011111110000100100001110110001000001000001010101010001011100111111222121221212111212211212222212221112112122112121111122212212211122211111111111111111111111111", "positions_angstrom": [[9.573, 4.854, 12.996], [7.682, 1.726, 15.275], [5.498, 1.942, 7.732], [6.637, 2.14, 11.917], [5.995, 4.319, 13.428], [2.519, 7.703, 12.721], [2.297, 6.516, 9.388], [2.146, 5.077, 12.794], [8.62, 5.064, 6.633], [3.021, 6.167, 7.939], [3.772, 1.384, 12.564], [8.982, 5.763, 11.809], [3.806, 7.594, 11.804], [6.068, 3.64, 11.902], [4.815, 6.359, 12.308], [3.388, 6.861, 15.672], [2.108, 2.856, 11.193], [2.45, 4.68, 5.73], [6.457, 4.384, 7.962], [3.416, 8.642, 6.194], [3.221, 0.674, 7.372], [8.22, 5.949, 9.201], [1.993, 8.897, 6.99], [6.089, 3.212, 6.91], [8.276, 8.24, 15.415], [8.752, 9.887, 7.255], [2.376, 6.126, 6.424], [6.188, 8.374, 7.745], [5.011, 3.895, 5.907], [3.866, 1.498, 9.842], [1.559, 4.327, 11.535], [3.597, 2.272, 11.237], [9.232, 0.253, 5.955], [7.773, 5.978, 10.753], [7.488, 0.764, 12.219], [0.744, 7.982, 7.516], [3.233, 3.182, 7.725], [9.786, 8.64, 7.427], [3.411, 7.284, 10.261], [7.53, 5.58, 7.749], [8.826, 3.444, 6.534], [0.48, 1.343, 7.573], [0.002, 1.269, 6.013], [3.533, 9.895, 5.163], [1.644, 5.24, 10.191], [3.462, 3.5, 6.126], [7.404, 2.807, 6.063], [4.726, 8.61, 7.127], [8.807, 0.345, 8.574], [3.287, 2.171, 5.219], [7.464, 10.169, 11.097], [3.953, 1.818, 8.274], [1.876, 0.261, 13.987], [2.821, 0.724, 5.766], [10.19, 5.932, 14.017], [9.991, 2.781, 5.606], [4.562, 3.559, 11.341], [9.069, 2.975, 8.076], [0.643, 0.214, 15.035], [6.768, 6.92, 7.327], [9.789, 1.638, 8.633], [0.836, 6.633, 6.586], [3.357, 0.887, 14.043], [7.237, 9.408, 7.081], [4.945, 8.784, 12.003], [10.147, 1.895, 10.165], [1.051, 7.512, 9.042], [3.229, 7.18, 5.513], [1.272, 0.677, 5.252], [8.959, 1.462, 12.644], [7.403, 5.715, 15.25], [6.127, 8.647, 9.285], [0.898, 7.75, 17.035], [9.031, 5.417, 19.196], [1.276, 0.12, 16.674], [10.094, 5.387, 22.787], [2.037, 5.392, 22.827], [7.605, 3.644, 21.019], [2.71, 1.897, 17.201], [0.888, 0.137, 22.407], [8.787, 0.163, 17.316], [10.131, 3.636, 20.83], [2.038, 8.886, 22.827], [3.782, 8.448, 15.959], [4.838, 5.398, 22.768], [10.284, 0.242, 18.657], [3.469, 8.891, 21.292], [10.301, 3.748, 18.753], [10.238, 7.422, 15.366], [3.719, 8.794, 19.094], [4.84, 1.898, 22.77], [1.049, 9.174, 19.022], [10.13, 7.138, 20.831], [4.879, 7.143, 20.81], [9.042, 1.951, 19.164], [6.208, 7.94, 13.901], [8.722, 5.394, 21.315], [6.81, 0.019, 13.538], [8.721, 1.894, 21.314], [0.889, 7.139, 22.409], [7.607, 7.146, 21.019], [6.13, 0.146, 22.402], [4.838, 8.896, 22.766], [2.407, 8.989, 17.521], [0.89, 3.638, 22.409], [2.35, 0.138, 21.009], [4.878, 3.642, 20.814], [3.767, 5.363, 19.279], [6.423, 7.153, 17.167], [3.346, 3.798, 17.456], [6.131, 3.645, 22.402], [9.031, 3.74, 17.177], [6.303, 1.726, 18.595], [7.278, 5.396, 22.831], [3.765, 1.84, 19.091], [2.353, 3.642, 21.012], [10.094, 8.894, 22.786], [7.715, 8.82, 17.29], [6.426, 3.671, 17.085], [2.04, 1.888, 22.826], [3.331, 6.582, 17.332], [6.131, 7.146, 22.399], [6.254, 8.956, 18.834], [0.053, 9.246, 14.783], [5.052, 7.073, 18.689], [7.573, 5.394, 17.313], [0.969, 2.067, 18.313], [3.47, 1.891, 21.295], [7.281, 1.898, 22.837], [7.603, 0.148, 21.02], [5.046, 3.656, 18.658], [7.278, 8.897, 22.832], [3.469, 5.393, 21.294], [5.163, 0.115, 18.761], [2.35, 7.141, 21.007], [8.721, 8.897, 21.313], [9.013, 8.778, 19.047], [8.603, 3.816, 13.817], [4.501, 10.275, 14.396], [4.878, 0.144, 20.813], [10.098, 1.888, 22.783], [10.129, 0.134, 20.828], [10.388, 7.14, 18.726], [7.831, 2.09, 17.246], [6.836, 8.877, 10.561], [9.141, 6.836, 17.162], [6.909, 0.412, 15.021], [5.574, 9.372, 13.427], [2.708, 5.231, 18.08], [0.019, 3.785, 12.1], [3.256, 1.953, 15.279], [2.031, 6.454, 13.442], [4.71, 9.779, 15.859], [7.11, 7.374, 11.273], [4.902, 5.503, 13.59], [10.251, 1.532, 14.994], [1.908, 6.72, 15.007], [1.115, 5.297, 18.483], [3.85, 0.112, 17.178], [6.006, 7.473, 12.422], [7.273, 4.517, 14.31], [8.964, 2.067, 14.237], [4.395, 5.896, 14.947], [6.865, 4.65, 10.96], [6.222, 5.375, 18.912], [9.886, 2.224, 11.577], [6.282, 10.104, 16.317], [7.154, 7.284, 14.877]]}, "structure_after_r2SCAN": {"cell_angstrom": [10.5, 10.5, 28.0], "elements": "Si O O O O O Si O O O O O Si Si O Si O O O Si O O O Si O Si Si Si O O Si Si O Si Si Si O O O Si Si O Si O O Si O O O O O Si O Si O O O O Si O Si O Si O O O O O O O O O O O O O O O Hf Hf O O O O O Hf Hf Hf Hf O O O O O O O Hf O Hf Hf O Hf O Hf Hf O O O O O Hf O O O O O O Hf O O O Hf O O Hf Hf O Hf O O Hf O Hf Hf O Hf O O O O O O Hf Hf Be O Be Be Be O O Be Be O Be O O O O Be Be Be O O O Be O Be", "tags": "110111110011111110000100100001110110001000001000001010101010001011100111111222121221212111212211212222212221112112122112121111122212212211122211111111111111111111111111", "positions_angstrom": [[9.706, 4.809, 12.942], [7.861, 1.665, 15.197], [5.498, 1.942, 7.732], [6.795, 2.075, 11.813], [6.119, 4.221, 13.353], [2.669, 7.662, 12.734], [2.323, 6.532, 9.375], [2.31, 5.009, 12.781], [8.62, 5.064, 6.633], [3.021, 6.167, 7.939], [3.961, 1.366, 12.513], [9.109, 5.72, 11.771], [3.922, 7.562, 11.764], [6.207, 3.566, 11.812], [4.94, 6.32, 12.259], [3.585, 6.789, 15.591], [2.23, 2.828, 11.188], [2.45, 4.68, 5.73], [6.457, 4.384, 7.962], [3.416, 8.642, 6.194], [3.221, 0.674, 7.372], [8.3, 5.943, 9.165], [1.993, 8.897, 6.99], [6.089, 3.212, 6.91], [8.466, 8.173, 15.338], [8.752, 9.887, 7.255], [2.376, 6.126, 6.424], [6.188, 8.374, 7.745], [5.011, 3.895, 5.907], [3.918, 1.427, 9.828], [1.685, 4.3, 11.509], [3.714, 2.242, 11.188], [9.232, 0.253, 5.955], [7.894, 5.946, 10.713], [7.647, 0.706, 12.142], [0.744, 7.982, 7.516], [3.233, 3.182, 7.725], [9.786, 8.64, 7.427], [3.464, 7.269, 10.249], [7.53, 5.58, 7.749], [8.826, 3.444, 6.534], [0.48, 1.343, 7.573], [0.002, 1.269, 6.013], [3.533, 9.895, 5.163], [1.707, 5.242, 10.198], [3.462, 3.5, 6.126], [7.404, 2.807, 6.063], [4.726, 8.61, 7.127], [8.807, 0.345, 8.574], [3.287, 2.171, 5.219], [7.644, 10.081, 11.06], [3.953, 1.818, 8.274], [2.062, 0.239, 13.921], [2.821, 0.724, 5.766], [10.354, 5.872, 13.961], [9.991, 2.781, 5.606], [4.702, 3.514, 11.254], [9.069, 2.975, 8.076], [0.822, 0.183, 14.953], [6.768, 6.92, 7.327], [9.789, 1.638, 8.633], [0.836, 6.633, 6.586], [3.545, 0.858, 13.97], [7.237, 9.408, 7.081], [5.07, 8.739, 11.976], [10.212, 1.899, 10.147], [1.074, 7.524, 9.054], [3.229, 7.18, 5.513], [1.272, 0.677, 5.252], [9.103, 1.407, 12.609], [7.553, 5.659, 15.132], [6.163, 8.602, 9.299], [1.084, 7.735, 16.957], [9.293, 5.356, 19.106], [1.477, 0.082, 16.585], [10.381, 5.325, 22.672], [2.324, 5.331, 22.712], [7.892, 3.583, 20.904], [2.937, 1.853, 17.102], [1.176, 0.075, 22.292], [9.013, 0.101, 17.218], [10.418, 3.574, 20.715], [2.325, 8.824, 22.712], [3.999, 8.374, 15.876], [5.125, 5.337, 22.654], [10.535, 0.187, 18.528], [3.756, 8.829, 21.177], [10.538, 3.693, 18.631], [10.445, 7.373, 15.271], [3.977, 8.739, 18.984], [5.127, 1.836, 22.655], [1.331, 9.171, 18.944], [10.418, 7.077, 20.716], [5.166, 7.081, 20.695], [9.297, 1.894, 19.058], [6.367, 7.909, 13.853], [9.009, 5.332, 21.2], [6.956, -0.011, 13.47], [9.008, 1.832, 21.199], [1.176, 7.077, 22.294], [7.894, 7.084, 20.904], [6.417, 0.085, 22.287], [5.125, 8.834, 22.651], [2.622, 8.944, 17.426], [1.177, 3.576, 22.294], [2.638, 0.077, 20.894], [5.166, 3.58, 20.699], [4.02, 5.3, 19.171], [6.646, 7.104, 17.062], [3.585, 3.743, 17.366], [6.418, 3.584, 22.287], [9.247, 3.685, 17.077], [6.55, 1.662, 18.5], [7.565, 5.334, 22.716], [4.023, 1.773, 18.984], [2.64, 3.58, 20.897], [10.381, 8.833, 22.671], [7.94, 8.776, 17.187], [6.646, 3.596, 16.967], [2.327, 1.826, 22.712], [3.537, 6.528, 17.252], [6.418, 7.084, 22.284], [6.507, 8.892, 18.751], [0.234, 9.213, 14.725], [5.289, 7.022, 18.566], [7.783, 5.327, 17.16], [1.203, 2.029, 18.205], [3.757, 1.829, 21.18], [7.568, 1.836, 22.722], [7.89, 0.086, 20.905], [5.292, 3.592, 18.537], [7.565, 8.836, 22.718], [3.756, 5.332, 21.179], [5.41, 0.045, 18.623], [2.637, 7.08, 20.892], [9.008, 8.835, 21.198], [9.28, 8.706, 18.921], [8.745, 3.76, 13.762], [4.67, 10.237, 14.34], [5.165, 0.082, 20.698], [10.385, 1.826, 22.668], [10.416, 0.073, 20.713], [10.611, 7.045, 18.606], [8.063, 2.028, 17.143], [6.968, 8.824, 10.51], [9.374, 6.72, 17.042], [7.064, 0.372, 14.941], [5.735, 9.336, 13.35], [2.951, 5.166, 17.978], [0.157, 3.745, 12.08], [3.467, 1.931, 15.2], [2.199, 6.387, 13.399], [4.893, 9.715, 15.776], [7.235, 7.332, 11.253], [5.03, 5.41, 13.497], [10.426, 1.498, 14.928], [2.087, 6.643, 14.973], [1.362, 5.228, 18.369], [4.051, 0.056, 17.074], [6.125, 7.439, 12.374], [7.4, 4.435, 14.214], [9.131, 2.006, 14.154], [4.57, 5.798, 14.879], [7.015, 4.603, 10.924], [6.464, 5.316, 18.778], [10.016, 2.204, 11.554], [6.468, 10.063, 16.26], [7.329, 7.235, 14.78]]}, "run_times": ["melt and quench of 2 cells with the learned potential PET-MAD, 64 runs (168 atoms): 2,757 to 4,748 s each on 4 vCPUs (AMD EPYC, Intel Xeon).", "r²SCAN relaxation, 128 runs (168 atoms): 110 to 756 s each on 16 vCPUs (AMD EPYC, Intel Xeon).", "HSE06 single point, 4 runs (168 atoms): 396 to 638 s each on 16 vCPUs (AMD EPYC, Intel Xeon)."]}